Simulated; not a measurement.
{"compound": "Tb(C5Me5)2(allyl)", "formula": "C23H35Tb", "g_per_mol": 470.5, "ligands_with_charges_guessed_from_their_bond_lengths": {"C5Me5": "Cc1c(C)c(C)[c-](C)c1C, bound by 5 C", "allyl": "C=C[CH2-], bound by 3 C"}, "crystal": "The start is a measured structure (at 100 K, Selvan Demir et al., 2012, doi:10.1021/ja308945d; COD 4118896). As it's used here, it's in I-4 and is made of molecules, with 4 C23H35Tb in a primitive cell.", "method": "Plane-wave PAW DFT in VASP 6.6.1, at 520 eV, without spin–orbit coupling. rev-vdW-DF2 relaxed the crystal, with its cell and in its starting symmetry unless a mode at Γ proved clearly unstable, and the free molecule. r²SCAN-D4, r²SCAN+rVV10 and, in all but the dearest crystals, PBE0-D4 are single points on those structures. The compound is taken to stay this crystal and to evaporate whole: melting, other crystal forms, the loss of a ligand and decomposition weren't calculated, so a value doesn't show that it can be sublimed. Each molecule is in a cube that keeps it over 9 Å from its images, with a dipole correction. The crystal's k-mesh is 2×1×1 for its energies, in a primitive cell of 8.4×16.5×16.5 Å, and repeats over at least 10.5 Å for its relaxation. PBE0's exact exchange is cut off at 7 Å in both phases. No larger or smaller molecule was tried in the vapour. Its vibrations weren't calculated, so it has no vapour pressure, and the crystal's stability is untested.", "known_errors": ["In a check against measurements, rev-vdW-DF2 met our marks for enthalpies and temperatures, but missed our mark for changes between like compounds. They're mostly halides, carbonyls, cyclopentadienyls and β-diketonates, with no amide or alkoxide. Some vibrations, single points and gases' shapes were redone after its first scores.", "On 69 measured crystals the enthalpy's mean error was 13% in rev-vdW-DF2, 13% in r²SCAN-D4, 19% in r²SCAN+rVV10 and 11% in PBE0-D4, with biases of +8%, +3%, +17% and +3%. Part of that is the measurements', as two of one compound differ by 13% on average, in the 39 that have several. In rev-vdW-DF2 the change between 92 like pairs was off by 14 kJ/mol (81% of its mean size), with the right sign in 40 of the 53 changes of 10 kJ/mol or more.", "On 29, the kelvins at which a measured pressure is reached were off by 8%, 12%, 8% and 12%, in that order of methods, and the pressures by a mean 1.0, 1.6, 1.0 and 1.7 powers of ten. For the 16 metal-organics, hypothetical packings included, log10 of the calculated pressure over the measured one averaged +1.2, +1.9, +0.1 and +2.4, and 9 M(acac)3's entropies of sublimation were 12 to 20% too high, which r²SCAN+rVV10's high enthalpies offset.", "Hypothetical packings were off by 24% in 25 enthalpies and 15% in 6 temperatures, in rev-vdW-DF2. The worst temperature, ZrBr4's, was off by -44%.", "A second DFT program, our DFT code, repeated 44 early crystals' static energies on the same structures. It differed by a mean 1.5% in r²SCAN+rVV10, but was always lower in rev-vdW-DF2: by 4 to 7% for compounds with carbon, and by up to 18% for halides.", "In small crystals, 680 eV (six tested) or finer grids (five) moved the static energies by 0.6% at most. Another 3 Å on the least vacuum and the mesh's least repeat (eleven) moved them by up to 0.3%, or 2% in SbI3. A larger cell for the vibrations moved six crystals' entropies by up to 1.6%, and their lowest optical modes by up to 7%, but in 39 whose first cell had forces of over 0.04 eV/Å it moved the entropy by up to 6%, and in 17 of those a low mode by 10 to 58%. ", "For a random 30 early molecules of over 35 atoms, a longer search of the gas's shapes, from another seed, gained at most 0.6 kJ/mol (0.3% of the static energy). "], "spin": {"net_unpaired_electrons": "0", "about": "No other spin of the crystal's own molecule was calculated. The 4f shell of Tb is held in the core, and isn't counted."}, "sublimation": [{"change": "Tb(C5Me5)2(allyl), crystal → Tb(C5Me5)2(allyl), gas", "static_energy_kJ_per_mol": {"rev-vdW-DF2": 129.2, "r²SCAN-D4": 113.8, "r²SCAN+rVV10": 134.6, "PBE0-D4": 106.3, "range": "28.3 kJ/mol, 23% of their mean size"}, "enthalpy_at_298_K_kJ_per_mol_guessed_as_2RT_less": {"rev-vdW-DF2": 124.2, "r²SCAN-D4": 108.8, "r²SCAN+rVV10": 129.6, "PBE0-D4": 101.3, "range": "28.3 kJ/mol, 24% of their mean size"}}], "parts_of_the_first_static_energy_kJ_per_mol": {"parting_the_rigid_molecules_in_rev-vdW-DF2": 133.1, "their_relaxing_in_the_gas_in_rev-vdW-DF2": -3.9, "the_D4_term_of_r²SCAN-D4": 76.0, "the_D4_term_of_PBE0-D4": 121.3}, "in_rev-vdW-DF2": {"mean_bonds_Å": {"measured": {"Tb–C": 2.66}, "relaxed_crystal": {"Tb–C": 2.653}, "gas": {"Tb–C": 2.655}}, "crystal": {"density_g_per_cm3": 1.476, "short_contacts_between_molecules_Å": {"C···H": 2.59, "C···C": 3.31, "H···H": 2.34}, "space_group": "I-4", "hall_symbol": "I -4", "cell_Å_and_degrees": [22.502, 22.502, 8.361, 90.0, 90.0, 90.0], "fractional_sites": "Tb 0.2561 0.4431 0.1855; C 0.3127 0.3424 0.8678; C 0.3415 0.4776 0.8300; C 0.8474 0.8035 0.7325; C 0.4030 0.5220 0.1550; C 0.3961 0.4163 0.4072; C 0.2001 0.2898 0.1334; C 0.2027 0.3460 0.4895; C 0.1453 0.3872 0.9004; C 0.1348 0.4680 0.4774; C 0.1002 0.4944 0.1087; C 0.2425 0.5531 0.0958; C 0.2695 0.5329 0.3805; C 0.2313 0.5535 0.2604; C 0.3313 0.3822 0.0030; C 0.3464 0.4435 0.9839; C 0.3465 0.3650 0.1627; C 0.3720 0.4639 0.1298; C 0.3707 0.4159 0.2413; C 0.1826 0.3516 0.1807; C 0.1809 0.3753 0.3393; C 0.1562 0.3945 0.0766; C 0.1517 0.4317 0.3338; C 0.1365 0.4436 0.1711; H 0.8453 0.8446 0.2689; H 0.2691 0.3541 0.8160; H 0.8109 0.7957 0.4055; H 0.2964 0.4758 0.7774; H 0.3719 0.4593 0.7385; H 0.3532 0.5247 0.8465; H 0.8937 0.7887 0.7537; H 0.8269 0.7709 0.6520; H 0.8247 0.8006 0.8492; H 0.3816 0.5593 0.0919; H 0.4492 0.5199 0.1098; H 0.4061 0.5337 0.2827; H 0.3925 0.4604 0.4639; H 0.3737 0.3840 0.4860; H 0.9438 0.9044 0.9067; H 0.2210 0.2885 0.0146; H 0.1605 0.2608 0.1286; H 0.2312 0.2698 0.2189; H 0.2320 0.3080 0.4637; H 0.1654 0.3290 0.5626; H 0.2277 0.3770 0.5666; H 0.1616 0.4253 0.8294; H 0.0973 0.3832 0.8734; H 0.1669 0.3469 0.8538; H 0.1719 0.4729 0.5628; H 0.0977 0.4472 0.5436; H 0.1202 0.5130 0.4434; H 0.0523 0.4830 0.1064; H 0.1046 0.5350 0.1814; H 0.1128 0.5060 0.9850; H 0.2881 0.5565 0.0511; H 0.2077 0.5677 0.0133; H 0.2546 0.5333 0.5049; H 0.3177 0.5341 0.3627; H 0.1851 0.5620 0.2962"}, "gas": {"Tb(C5Me5)2(allyl)": {"search": "The learned potential OrbMol-v2 relaxed 32 shaken starts, with any groups turned, and no other isomer tried. DFT relaxed the shape that it has in the crystal's start, and the potential's lowest. They ended within 0.3 kJ/mol. One ring was then turned halfway to its next atom and it was relaxed again, which gained under 0.3 kJ/mol, if anything.", "ligand_atoms_at_bonding_distance": "Tb has 13 C", "dipole_D": 1.53, "structure_Å": "Tb 0.122 -0.130 0.228; C -2.646 -0.762 -2.172; C -2.379 -2.863 0.136; C -2.611 2.194 -0.825; C -2.264 -1.299 2.911; C -2.209 1.844 2.261; C 0.014 1.674 -3.078; C 1.273 3.230 -0.572; C 1.171 -1.297 -3.072; C 3.509 1.390 0.655; C 3.448 -1.432 -0.904; C 0.991 -2.264 1.427; C 1.065 -0.089 2.655; C 1.657 -1.208 2.061; C -2.342 -0.417 -0.742; C -2.248 -1.378 0.310; C -2.313 0.885 -0.151; C -2.177 -0.676 1.550; C -2.191 0.722 1.263; C 0.884 1.077 -2.013; C 1.506 1.793 -0.943; C 1.458 -0.231 -2.054; C 2.501 0.947 -0.363; C 2.473 -0.302 -1.051; H -3.675 -1.154 -2.268; H -1.976 -1.541 -2.574; H -2.572 0.113 -2.832; H -1.844 -3.228 -0.757; H -3.438 -3.158 0.013; H -1.990 -3.417 1.003; H -3.621 2.548 -0.548; H -2.588 2.108 -1.919; H -1.910 2.995 -0.538; H -1.610 -2.179 3.031; H -3.295 -1.641 3.115; H -2.003 -0.587 3.708; H -1.720 1.568 3.207; H -1.698 2.743 1.877; H -3.242 2.150 2.507; H -0.706 0.953 -3.491; H 0.638 2.020 -3.923; H -0.550 2.545 -2.719; H 0.315 3.604 -0.962; H 2.065 3.886 -0.978; H 1.270 3.383 0.521; H 1.164 -2.307 -2.628; H 1.936 -1.310 -3.870; H 0.198 -1.143 -3.562; H 3.074 2.077 1.397; H 4.345 1.927 0.171; H 3.949 0.545 1.206; H 4.260 -1.346 -1.650; H 3.926 -1.447 0.087; H 2.973 -2.413 -1.059; H -0.014 -2.551 1.748; H 1.573 -3.049 0.940; H 1.700 0.705 3.052; H 0.069 -0.167 3.100; H 2.735 -1.140 1.874"}}}, "run_times": ["r²SCAN single point on a molecule, to choose its spin, in VASP (59 atoms): 77 s on 16 vCPUs (Intel Xeon).", "rev-vdW-DF2 relaxation of a crystal and its cell in VASP (236 atoms): 1,953 s on 32 vCPUs (AMD EPYC).", "single points on a crystal, up to r²SCAN+rVV10, in VASP (236 atoms): 479 s on 32 vCPUs (Intel Xeon).", "single points on a crystal, up to PBE0, in VASP (236 atoms): 1,893 s on 32 vCPUs (AMD EPYC).", "rev-vdW-DF2 single point on a molecule in its crystal's shape, in VASP (59 atoms): 148 s on 16 vCPUs (Intel Xeon).", "a search of a molecule's shapes, with the learned potential OrbMol-v2 (59 atoms): 425 s on 8 vCPUs (AMD EPYC).", "rev-vdW-DF2 relaxation of a molecule in VASP, 3 runs (59 atoms): 1,682 to 2,223 s each on 16 vCPUs (Intel Xeon).", "single points on a molecule, up to r²SCAN+rVV10, in VASP (59 atoms): 390 s on 16 vCPUs (Intel Xeon).", "single points on a molecule, up to PBE0, in VASP (59 atoms): 301 s on 16 vCPUs (Intel Xeon)."]}